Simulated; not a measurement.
{"formula": "Ca3Ir3Ge8", "space_group": "C2/m", "property": "orbital make-up of the electronic states", "method": {"name": "r²SCAN, with Löwdin's projections of the states", "program": "our DFT code", "known_error": "In our tests on 61 crystals, our DFT code and VASP agreed within 0.05 eV on a centre and 1 point on a share nine times in ten, but another choice of orbitals often changes a share by 10 to 60% of itself, and typically moves a centre by 0.1 eV, or by 0.3 for an early metal's d and 0.7 for a metal's p."}, "notes": ["Our DFT code projects the states on free atoms' orbitals, made orthogonal by Löwdin's method, and our own script averages over energy, so counts and shares are approximate.", "A shell's centre is the mean energy of the middle 80% of its filled states, over all its element's atoms, and its marks are the means around their 10% and 90% points. Its count includes its share of the bonds, so a formally empty shell has one too.", "Energies are from the Fermi level, and states are counted down to −12 eV, or −17 for Ge 4s and Ge 4p. A shell may have gaps between its marks, so its centre is a mean and needn't be a level. Weight in a distant band can pull a mark far out, and the centre too.", "Densities of states are of both spins, and are converged to about 5%, except beside narrow peaks and in dips. Those at the Fermi level are averaged over about 0.1 eV, so beside a steep edge they take in its tail.", "The rest of the states lies in shells that aren't named, such as most elements' outer s, or in no orbital, as between the atoms. Most metals' empty p shells aren't projected on, so their neighbours' counts and shares take in part of that weight.", "The empty d shell of Ca is projected on for the shares, and not for the counts.", "The d shell of Ca is wide enough to take in part of the neighbours' states, so its weight at the Fermi level can be too high.", "These states are calculated without spin–orbit coupling, which would split Ir 5d."], "structure": {"cell": {"a": 15.557, "b": 4.506, "c": 8.786, "beta": 123.47}, "sites": [["Ca", "2a", 0, 0, 0], ["Ca", "4i", 0.2875, 0, 0.292], ["Ir", "2c", 0, 0, 0.5], ["Ir", "4i", 0.3511, 0, 0.0039], ["Ge", "4i", 0.1394, 0, 0.4298], ["Ge", "4i", 0.1576, 0, 0.8749], ["Ge", "4i", 0.3459, 0, 0.7209], ["Ge", "4i", 0.4957, 0, 0.3259]], "relaxed_in": "r²SCAN", "starting_structure": "a calculated one from the Alexandria database"}, "values": {"filled_shells": {"Ir 5d": {"electrons_per_atom": 8.2, "centre_eV": -2.98, "lower_mark_eV": -5.3, "upper_mark_eV": -1.3}, "Ge 4s": {"electrons_per_atom": 1.5, "centre_eV": -8.74, "lower_mark_eV": -11.6, "upper_mark_eV": -2.7}, "Ge 4p": {"electrons_per_atom": 2.9, "centre_eV": -3.75, "lower_mark_eV": -8.3, "upper_mark_eV": -0.8}}, "states_at_the_fermi_level_per_eV_per_atom": 0.28, "mean_states_per_eV_per_atom_in_ranges_from_the_fermi_level": {"−1.5 to 0 eV": 0.43, "−0.3 to 0 eV": 0.42, "0 to 0.3 eV": 0.22, "0 to 1.5 eV": 0.35}, "shares_at_the_fermi_level_percent": {"Ge 4p": 45, "Ir 5d": 24, "Ca 3d": 13, "Ge 4s": 11, "the rest": 7}, "states_at_the_fermi_level_per_eV_per_atom_of_its_element": {"Ca 3d": 0.16, "Ir 5d": 0.31, "Ge 4s": 0.056, "Ge 4p": 0.22}}, "ground_state": {"method": "r²SCAN", "program": "our DFT code", "energy_above_hull_meV_per_atom": 115, "magnetic_order": "none"}, "notes_on_the_results": {"notes": ["Within 1.5 eV of the Fermi level the density of states, per eV and atom and averaged over about 0.1 eV, is highest (0.56) at +0.80 eV. It stays above half of that from +0.38 to +1.28 eV. Within 1.5 eV of the Fermi level it is lowest (0.21) at +0.20 eV."]}, "run_times": {"this_property": ["Our DFT code, r²SCAN single point with density of states, 2 runs (14 atoms, 9×9×9 k-mesh, 16×16×16 k-mesh for the density of states): 2.2 to 6.7 min each on 16 vCPUs.", "Of these, the runs added for the analysis of the shells (methods run: r²SCAN) used 1.8 vCPU-hours.", "Of these, the runs added for the analysis of the Fermi level (methods run: r²SCAN) used 35 vCPU-minutes.", "A calculation may also rest on runs that weren't added for it."]}}